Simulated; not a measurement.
{"formula": "CdIn4As4S", "space_group": "R3m", "property": "point defect", "of": {"defect": "As on S's site"}, "method": {"name": "HSE06 supercell at one k-point, with the atoms held where r²SCAN+rVV10 left them after a search in PBEsol, and corrected for its size", "program": "VASP 6.6.1, with our DFT code for the band gap and the permittivities, and pydefect 0.10.1 for the correction", "known_error": "This sort of defect wasn't checked systematically, but donors' levels deeper than 0.1 eV were 0.3 eV from measured ones on average, and anion vacancies' 0.5 eV."}, "notes": ["Only the nearest neighbours are listed, so longer bonds may be left out.", "A shallow level's depth isn't the hybrid's own, since the model takes its mass and permittivity from the study in r²SCAN."], "caution": "Some of these results are doubtful; see the notes after them.", "values": {"host_band_gap_eV": 0.47, "stable_charges": [0, -1], "transition_levels": [{"charges": "0/-1", "above_valence_band_eV": 0.04, "below_conduction_band_eV": 0.44, "kind": "shallow acceptor"}]}, "structure": {"cell": {"a": 4.275, "c": 52.262}, "sites": [["Cd", "3a", 0, 0, 0], ["In", "3a", 0, 0, 0.1996], ["In", "3a", 0, 0, 0.3983], ["In", "3a", 0, 0, 0.6003], ["In", "3a", 0, 0, 0.7988], ["As", "3a", 0, 0, 0.1489], ["As", "3a", 0, 0, 0.5496], ["As", "3a", 0, 0, 0.7481], ["As", "3a", 0, 0, 0.9504], ["S", "3a", 0, 0, 0.3504]], "relaxed_in": "r²SCAN+rVV10", "starting_structure": "a calculated one from the Materials Project"}, "ground_state": {"method": "r²SCAN+rVV10", "program": "our DFT code", "energy_above_hull_meV_per_atom": 13, "magnetic_order": "none"}, "notes_on_the_results": {"notes": ["Charges from +1 to −1 were calculated, in a supercell of 70 atoms whose images lie 11.3 Å apart. There, at one mean-value k-point, away from Γ, VASP relaxed ten defect structures with PBEsol, and then, with r²SCAN+rVV10, the best at each charge that the defect held. A relaxation stops, often at its first step in the second functional, once it is predicted to gain under 4 meV more in the first or 8 meV in the second, and that gain is counted. One that runs out of steps may have up to 50 meV left. The size correction (after Kumagai and Oba) uses a static permittivity of 12.6 to 12.9 by axis, from our DFT code's perturbation theory with r²SCAN. That functional gives this crystal a direct gap of only 0.19 eV, so the permittivity is a rough one, from a coarse k-mesh that avoids the points of high symmetry.", "VASP then ran HSE06 on two of the defect's structures and on the perfect cell, with the atoms held. Those are the states that were stable in r²SCAN or might become so, and the hybrid hasn't tested any other charge. The valence-band top is the perfect cell's highest level, moved by r²SCAN's step from its k-point to the true top, and the gap of 0.5 eV is HSE06's by our DFT code.", "As the Fermi level rises through the gap, the defect's charge goes from 0 to −1. (0/−1) is shallow: no deeper state of its hole was found, and a hydrogen-like model with a calculated band mass of 0.44 free-electron masses binds it by roughly 0.036 eV. No positive state was found to be stable in the gap.", "Counting from the valence-band top, the study from r²SCAN+rVV10's energies, in the same gap, has (0/−1) shallow, about 0.036 eV from the valence-band top by a hydrogen-like model.", "At a charge of −1, it has 1 In at 2.52 Å and 3 Cd at 2.60 Å, where S had 1 In at 2.51 Å and 3 Cd at 2.62 Å.", "In HSE06 some of the charge is in a band at a charge of 0, so that state is left out.", "These further numbers aren't settled. A state at a charge of 0 isn't counted, since some of the charge is in a band. If it is counted, then by HSE06's own states, at 0 and −1, (0/−1) lies 0.00 eV inside the valence band. The energy of so spread a hole depends on the cell. At its one k-point, the perfect crystal's highest filled level lies 0.20 eV below the valence-band top, and the hole gains up to 0.07 eV by exchange with itself.", "The remaining notes are on the crystal's structure and ground state.", "In r²SCAN+rVV10, a gap as narrow as this crystal's is often half the real one, or less."]}, "run_times": {"this_property": ["Our DFT code, r²SCAN single point, 2 runs (10 atoms): 8 s (49 k-points) and 16 s (169 k-points) on 4 vCPUs (AMD EPYC).", "Our DFT code, r²SCAN single point with band energies, 4 runs (10 atoms, 100 k-points): from 12 s (bands at 8 k-points) to 32 s (bands at 55 k-points) on 4 vCPUs, summing to 70 s.", "Our DFT code, HSE06 single point (10 atoms, 64 k-points): 59 s on 16 vCPUs (AMD EPYC).", "Our DFT code, HSE06 single point with band energies (10 atoms, 64 k-points, bands at 3 k-points): 1.8 min on 16 vCPUs (AMD EPYC).", "Our DFT code, r²SCAN DFPT permittivity and Born charges with their ground state (10 atoms, 25 k-points): 3.0 min on 4 vCPUs (AMD EPYC 9R45).", "Our DFT code, r²SCAN DFPT Γ-point phonons with their ground state (10 atoms, 25 k-points): 42 min on 4 vCPUs (Intel Xeon 6975P-C).", "pydefect, finite-size charge corrections, 10 runs: 2 to 3 s each on 4 vCPUs (AMD EPYC), summing to 22 s.", "Its runs, timed or not, include those on the perfect crystal, and the semilocal search for the defect's structures."]}}